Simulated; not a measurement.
{"material": "amorphous Si₈₆C₁₄ at 2.431 g/cm³", "nominal_atomic_percent": {"C": 14.0, "Si": 86.0}, "how_its_cells_were_made": "Learned potentials (NEPs) cooled 6 melts of about 100 atoms (starting temperature 2800 to 3500 K) at 6.4 to 110 K/ps, at the stated density. Of several coolings of each, the amorphous one of lowest energy was annealed by the learned potential PET-MAD. The amorphous ones were 6 from the NEP fitted to PBEsol. VASP, in r²SCAN+rVV10 without spin, then relaxed each glass's atoms at 0 K. Springs hindered gas molecules from forming while it was hot. The density is an input. So fast a quench leaves far more dangling bonds than a real film has, and the composition may really crystallise or unmix.", "cell": "Number 6 of 6. One cell's values scatter about the glass's.", "atoms_in_the_cell": {"C": 14, "Si": 86}, "structure": {"method": "A learned potential's quench, last relaxed in r²SCAN+rVV10 by our DFT code.", "cubic_cell_side_angstrom": 12.084, "positions_angstrom": {"C": [[0.3, 0.2, 5.12], [9.6, 2.01, 5.08], [0.0, 9.25, 4.51], [11.31, 10.73, 7.45], [0.9, 5.65, 7.15], [11.23, 1.78, 7.67], [8.63, 9.75, 7.18], [0.5, 3.2, 5.21], [9.07, 8.13, 4.35], [10.21, 4.55, 6.78], [11.31, 6.02, 4.39], [10.9, 7.73, 6.75], [10.37, 8.26, 9.56], [9.52, 10.99, 4.58]], "Si": [[0.03, 8.92, 0.75], [0.73, 1.89, 10.72], [6.71, 12.07, 8.89], [5.67, 7.81, 7.6], [9.52, 2.73, 3.29], [2.57, 6.43, 4.59], [2.67, 5.24, 6.66], [7.3, 2.53, 2.53], [4.56, 1.29, 4.66], [7.88, 5.47, 10.25], [8.38, 11.64, 7.4], [0.94, 6.72, 1.16], [11.29, 1.99, 1.93], [2.72, 3.14, 1.99], [3.44, 10.04, 5.66], [12.08, 10.06, 2.79], [4.29, 0.08, 1.22], [2.85, 6.46, 11.75], [5.1, 8.62, 2.72], [8.94, 3.68, 5.71], [0.74, 5.76, 3.28], [5.16, 7.04, 11.42], [7.44, 10.37, 10.44], [11.83, 4.87, 5.84], [2.47, 4.66, 10.27], [8.31, 6.59, 5.04], [2.97, 0.99, 2.89], [7.71, 0.2, 0.07], [7.53, 8.89, 8.42], [11.3, 10.77, 5.47], [1.95, 8.74, 8.47], [7.31, 5.95, 0.39], [2.65, 2.76, 11.67], [1.95, 11.87, 6.2], [4.63, 6.51, 3.59], [8.89, 7.16, 9.11], [0.76, 2.48, 8.43], [6.42, 12.03, 4.26], [0.73, 3.47, 3.22], [6.35, 3.87, 0.89], [4.07, 4.76, 8.54], [10.75, 11.5, 10.72], [6.48, 0.38, 2.0], [1.69, 8.1, 10.6], [1.67, 8.52, 5.18], [11.25, 5.61, 0.03], [6.3, 2.06, 11.41], [0.45, 5.08, 8.9], [5.71, 3.2, 4.1], [3.98, 9.9, 0.96], [9.6, 6.35, 7.04], [10.88, 7.83, 4.89], [11.66, 7.02, 10.19], [5.78, 9.28, 11.69], [4.37, 11.89, 8.77], [9.0, 8.46, 2.46], [0.72, 0.21, 3.22], [9.72, 5.18, 3.64], [1.87, 10.0, 11.9], [8.39, 9.59, 5.3], [9.91, 9.33, 11.11], [10.99, 3.17, 11.81], [9.91, 0.17, 0.81], [2.04, 3.02, 6.42], [5.82, 9.82, 4.65], [6.56, 4.15, 6.05], [5.42, 3.0, 7.77], [6.05, 6.44, 5.55], [11.44, 1.76, 5.73], [9.09, 3.39, 10.08], [3.68, 1.35, 6.82], [0.96, 11.63, 10.43], [5.73, 6.16, 9.32], [8.58, 0.4, 5.22], [4.2, 1.03, 11.11], [4.63, 4.43, 2.43], [6.94, 8.22, 1.35], [9.85, 10.66, 2.66], [10.37, 9.16, 7.82], [10.57, 3.49, 8.27], [7.11, 2.27, 9.29], [4.02, 9.52, 7.88], [0.66, 7.48, 7.03], [0.99, 10.85, 8.12], [9.46, 6.24, 1.5], [10.45, 0.14, 8.34]]}}, "density": {"method": "It's an input.", "g_per_cm3": 2.43}, "pressure": {"method": "The static pressure at that density, in r²SCAN+rVV10 by our DFT code.", "known_error": "It was within 1.5 GPa of VASP's in 19 films. It depends on the quench, and isn't a prediction of a deposited film's stress.", "gpa": -1.9}, "thermal_conductivity": {"method": "Calculated by the harmonic theory of Allen and Feldman, in r²SCAN+rVV10 without spin, by our plane-wave PAW DFT code. That relaxed the cell's atoms again at its volume, to 0.003 eV/Å, and found its force constants by perturbation theory, at 500 eV and the k-point (¼, ¼, ¼). They were interpolated to 4×4×4 wavevectors. The long-ranged forces of the Born charges are left out in this cell, where the filled and empty levels at that k-point, which may be a defect's, lie within 0.5 eV, and the levels there are smeared by 0.05 eV. A mode's diffusivity sums its couplings to the others by the heat flux, and we gave that sum's delta function a Gaussian's standard deviation of 1.2 meV, which is four spacings of the lower half of the modes. The modes have Bose–Einstein statistics, and the structure is frozen at every temperature. Anharmonicity, the long free paths of sound waves, any electrons' heat and a film's interfaces are left out.", "known_error": "It failed its check, and can read far too low. For 17 films of silicon nitride, silicon and carbon at room temperature, it gave a median 0.7 of the measured value, and 0.4 to 1.0 for eight in ten. It told them apart no better than one constant does. Hydrogenated silicon came out at a third of the measured value, and a bulk diamond-like carbon at under a tenth. Three carbon films read 0.8 to 1.5 at room temperature, and 0.4 to 0.9 at 100 K.", "cautions": ["Some of these results are doubtful; see the notes after them."], "at_300_k_w_per_m_k": 0.703, "along_x_y_and_z_at_300_k_w_per_m_k": [0.642, 0.781, 0.684], "by_temperature_w_per_m_k": {"100 K": 0.406, "150 K": 0.544, "200 K": 0.624, "250 K": 0.672, "300 K": 0.703, "400 K": 0.737, "500 K": 0.754, "600 K": 0.764}, "notes_on_the_results": {"cautions": ["In this cell, halving or doubling the Gaussian changes the value at 100 K by 16%."]}}, "run_times": ["r²SCAN+rVV10 relaxation, perturbation theory and Allen–Feldman sums in our DFT code (100 atoms): 653 s on 16 vCPUs (AMD EPYC)."]}